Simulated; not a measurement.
{"formula": "LaBiOTe2", "space_group": "P4/nmm", "property": "effective masses", "method": {"name": "r²SCAN+rVV10 without spin–orbit coupling or phonons, as the bare bands' conductivity masses, averaged over each edge's carriers at 300 K", "program": "The DFT code and BoltzTraP2 26.3.1", "known_error": "In our tests on two lead chalcogenides, of whose gaps spin–orbit coupling takes much, masses without it were about four times the measured ones or more."}, "notes": ["A carrier's mass is the harmonic mean over directions.", "The distance to the next band is the least at one k-point, among the states within 0.1 eV of the edge.", "Coordinates of k are in the reciprocal axes of the conventional cell.", "The remaining notes are on the crystal's structure and ground state.", "The ground state's two gaps alone don't show whether spin–orbit coupling has inverted the bands.", "Without spin–orbit coupling, the gap in r²SCAN+rVV10 of a compound of Pb, Bi or Po can be far wider than the real one, as it is in PbTe and Bi₂Te₃.", "With spin–orbit coupling a gap in r²SCAN+rVV10 is usually too narrow, unless the bands are inverted, so it needn't be nearer the real one than the gap without."], "caution": "Some of these results are doubtful; see the notes after them.", "values": {"electron_mass_mₑ": 0.19, "electron_masses_by_direction_mₑ": {"in the ab plane": 0.13, "along c": 26}, "electron_density_of_states_mass_mₑ": 1.2, "effective_density_of_conduction_states_at_300_K_per_cm3": 3.3e+19, "conduction_bottom_at": "near k = (0.48, 0, 0.49)", "distance_to_the_next_conduction_band_eV": 0.0, "hole_mass_mₑ": 1.0, "hole_masses_by_direction_mₑ": {"in the ab plane": 0.71, "along c": 8.0}, "hole_density_of_states_mass_mₑ": 3.6, "effective_density_of_valence_states_at_300_K_per_cm3": 1.7e+20, "valence_top_at": "Γ", "distance_to_the_next_valence_band_eV": 0.0}, "structure": {"origin_choice": 2, "cell": {"a": 4.283, "c": 15.827}, "sites": [["La", "2c", 0.25, 0.25, 0.0721], ["Bi", "2c", 0.25, 0.25, 0.6375], ["O", "2a", 0.75, 0.25, 0], ["Te", "2c", 0.25, 0.25, 0.4049], ["Te", "2c", 0.25, 0.25, 0.8173]], "relaxed_in": "r²SCAN+rVV10", "starting_structure": "a calculated one from the Alexandria database"}, "ground_state": {"method": "r²SCAN+rVV10", "program": "dft", "energy_above_hull_meV_per_atom": 66, "magnetic_order": "none"}, "notes_on_the_results": {"notes": ["Spin–orbit coupling, which is left out, takes much of HSE06's gap, so the real masses may be far from these, and even several times lighter.", "Two bands meet at the valence top, to within 5 meV.", "HSE06 puts the valence top near k = (0.46, 0, 0.49), so the holes' masses may differ from these.", "Spin–orbit coupling may invert these bands, which would make these masses false."]}, "run_times": {"this_property": ["r²SCAN+rVV10 single point with band energies, 2 runs (10 atoms, 72 k-points): 18 s (bands at 2 k-points) and 26 s (bands at 30 k-points) on 4 vCPUs (AMD EPYC).", "r²SCAN+rVV10 single point with band energies, 5 runs (10 atoms, 72 k-points): from 12 s (bands at 248 k-points) to 20 s (bands at 320 k-points) on 16 vCPUs (AMD EPYC), summing to 77 s.", "BoltzTraP2, band interpolation and Boltzmann transport (10 atoms, 9 bands, 620 irreducible k-points): 15 s on 4 vCPUs (AMD EPYC).", "Together these used 24 vCPU-minutes."]}}